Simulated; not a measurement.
{"formula": "MnAu6In", "space_group": "P4/mmm", "property": "Bader charges", "method": {"name": "r²SCAN, with Bader's analysis of the density", "program": "our DFT code", "known_error": "In our tests on over 100 crystals, our DFT code's and VASP's mean charges of an element differed by 0.01 e in the median, and by about 0.3 e at most, in perchlorates, where our DFT code's match a calculation with all the electrons."}, "notes": ["A Bader charge is not an oxidation state: in a salt it's usually smaller, and in an alloy it also counts how the atoms share the space.", "Our own script averages the atoms' charges, and gives any maximum of the density on a bond between two like atoms of a non-metal or metalloid to those atoms.", "Electrons between the atoms, as in an electride, count as an atom's unless the density has a maximum there.", "The values leave out spin–orbit coupling.", "The remaining notes are on the crystal's structure and ground state.", "r²SCAN can give a metal moments that are too large, or that the real one lacks, and can choose the wrong order."], "values": {"mean_charges_e": {"Mn": 1.09, "Au": -0.33, "In": 0.89}, "mean_basin_volumes_Å3": {"Mn": 11.2, "Au": 19.2, "In": 15.6}}, "structure": {"cell": {"a": 4.153, "c": 8.237}, "sites": [["Mn", "1a", 0, 0, 0], ["Au", "1c", 0.5, 0.5, 0], ["Au", "1d", 0.5, 0.5, 0.5], ["Au", "4i", 0, 0.5, 0.2408], ["In", "1b", 0, 0, 0.5]], "relaxed_in": "r²SCAN", "starting_structure": "a calculated one from the Alexandria database"}, "ground_state": {"method": "r²SCAN", "program": "our DFT code", "energy_above_hull_meV_per_atom": 39, "magnetic_order": "antiferromagnetic"}, "run_times": {"this_property": ["Our DFT code, r²SCAN single point with Bader charges (16 atoms, 288 k-points, spin-polarised): 40 s on 16 vCPUs (AMD EPYC)."]}}